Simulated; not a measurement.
{"formula": "FeSn2(BO3)2", "space_group": "C2/m", "property": "relaxed structure and formation energy", "method": {"name": "r²SCAN+U+rVV10 (U = 2.5 eV on Fe)", "program": "dft", "known_error": "On oxides and halides with a U in our tests, it missed measured formation enthalpies by 0.03 eV per atom and volumes by 2% on average. Its competing phases and elements may have used any of our builds. Put on one zero, their energies agreed within 0.13 meV per atom in nine of ten, but about one magnetic run in fifty ended in another state."}, "notes": ["The values with spin–orbit coupling rest on a further run, with no atom moved and the spins started along c. All the others leave it out.", "The hull is built from a list of measured and predicted phases of these elements, in the same method. Most of those were relaxed by a learned potential and then loosely by DFT, which in a few left the potential's cell as it was.", "The energies of the metals with a U, and of O₂, F₂ and Cl₂, each have a shift that is fitted to measured formation enthalpies.", "A label such as O1 counts that element's sites, in the structure's order.", "Our list of phases has no other structure of this formula, so none was compared.", "Its gap is called direct or indirect in the zone of the magnetic cell, which is twice as large as the crystal's primitive cell and folds its bands.", "In our tests on oxides, the gap in r²SCAN with a U missed measured ones by 0.5 eV on average, and was about as often too wide as too narrow.", "r²SCAN+U+rVV10 can choose the wrong magnetic order, or give one to a crystal that really has none."], "caution": "Some of these results are doubtful; see the notes after them.", "values": {"formation_energy_eV_per_atom": -1.905, "energy_above_hull_meV_per_atom": 152, "band_gap_eV": 1.5, "gap_is_direct": false, "least_direct_gap_eV": 1.58, "density_g_per_cm3": 4.84, "volume_Å3_per_atom": 12.82, "magnetic_order": "antiferromagnetic", "kind_of_order_is_decided_in_this_method": true, "net_moment_μB_per_formula_unit": 0.0, "formation_energy_with_spin_orbit_eV_per_atom": -1.9, "band_gap_with_spin_orbit_eV": 1.49, "dimensions_of_bonding": 2, "is_polar": false, "nearest_neighbours_Å": {"B–O": 1.37, "Fe–O": 2.06, "Sn–O": 2.15}, "neighbours": {"Fe": "6 O (2 at 2.06 and 4 at 2.19 Å) [FeO₆ octahedron, angles 82 to 98°]", "Sn": "5 O (1 at 2.15, 2 at 2.21 and 2 at 2.87 Å)", "B": "3 O (1 at 1.37 and 2 at 1.39 Å)", "O1": "1 B at 1.37 Å, 1 Fe at 2.06 Å and 1 Sn at 2.15 Å", "O2": "1 B at 1.39 Å, 1 Fe at 2.19 Å and 2 Sn at 2.21 and 2.87 Å"}, "shortest_distances_of_other_pairs_Å": {"Sn–B": 2.61, "Fe–Sn": 3.29, "Sn–Sn": 3.56}, "lowest_mixture_of_other_formulas": [{"formula": "FeSn(BO3)2", "space_group": "R-3", "share_of_atoms": 0.909, "formation_energy_eV_per_atom": -2.262, "structure_is_from": "Alexandria"}, {"formula": "Sn", "share_of_atoms": 0.091}], "energy_above_that_mixture_meV_per_atom": 152}, "structure": {"cell": {"a": 8.021, "b": 5.64, "c": 6.283, "beta": 96.93}, "sites": [["Fe", "2a", 0, 0, 0], ["Sn", "4i", 0.2901, 0, 0.6714], ["B", "4i", 0.3982, 0, 0.1517], ["O", "4i", 0.2568, 0, 0.0064], ["O", "8j", -0.0192, 0.2938, 0.2241]], "relaxed_in": "r²SCAN+U+rVV10 (U = 2.5 eV on Fe)", "before_relaxation": {"source": "a calculated one from the Open Quantum Materials Database", "space_group": "C2/m", "cell": {"a": 8.974, "b": 5.317, "c": 6.172, "beta": 119.5}, "sites": [["Fe", "2a", 0, 0, 0], ["Sn", "4i", 0.2038, 0, 0.6839], ["B", "4i", 0.4608, 0, 0.2297], ["O", "4i", 0.2911, 0, 0.1544], ["O", "8j", 0.0575, 0.281, 0.2654]]}}, "notes_on_the_results": {"notes": ["DFT reaches this structure both by itself and after a learned potential has taken the relaxation's first steps. No distortion of lower symmetry was looked for, except any that an order of spins or orbitals brings, so the crystal may be unstable against one.", "The crystal's relaxation moved far from the starting structure.", "Through its 6 O, Fe shares faces with 2 Sn, and corners with 4 Sn and 6 B. Through its 5 O, Sn shares a face with 1 Fe, an edge with 1 B, and corners with 2 Fe, 4 Sn (Sn–O–Sn 150°) and 3 B. Through its 3 O, B shares an edge with 1 Sn, and corners with 3 Fe and 3 Sn.", "The strongest bonds, judged by their lengths, form layers, and the shortest contact between those is O–O at 3.44 Å.", "The formation energy is relative to Fe's fitted energy, grey Sn, α-rhombohedral B and O₂'s fitted energy.", "Occupations of the d shells' natural orbitals, out of 1 for each spin, with U = 2.5 eV on Fe: Fe, majority 1.00 × 3, 0.99 × 2 and minority 0.98, 0.11, 0.09, 0.03, 0.02.", "The electrons with a U may settle in several states, and this is the lowest that a search found in this cell."]}, "run_times": {"relaxation_and_ground_state": ["The learned potential PET-OMat, first guess at the structure, which DFT may not use (11 atoms): 12 s on 4 vCPUs (Intel Xeon).", "r²SCAN+U+rVV10 single point, 8 runs (11 atoms): from 7 s (64 k-points, light settings) to 21 s (63 k-points, spin-polarised) on 4 vCPUs (AMD EPYC), summing to 1.9 min.", "r²SCAN+U+rVV10 single point, 8 runs (22 atoms, spin-polarised, light settings): from 7 s (36 k-points) to 10 s (120 k-points) on 16 vCPUs (AMD EPYC), summing to 67 s.", "r²SCAN+U+rVV10 search for the lowest filling of the orbitals, 3 runs (spin-polarised, light settings): from 29 s (22 atoms, 12 k-points) to 36 s (11 atoms, 18 k-points) on 4 vCPUs (AMD EPYC), summing to 95 s.", "r²SCAN+U+rVV10 relaxation, 7 runs (spin-polarised): from 8 s (11 atoms, 48 k-points, 2 steps) to 74 s (22 atoms, 144 k-points, 5 steps) on 16 vCPUs (AMD EPYC), summing to 3.1 min.", "r²SCAN+U+rVV10 single point, 4 runs (spin-polarised, light settings): from 15 s (11 atoms, 192 k-points) to 31 s (22 atoms, 96 k-points) on 16 vCPUs (AMD EPYC), summing to 82 s.", "r²SCAN+U+rVV10 single point with band energies, 3 runs (22 atoms, spin-polarised): from 8 s (24 k-points, bands at 14 k-points) to 42 s (144 k-points, bands at 155 k-points) on 16 vCPUs (AMD EPYC), summing to 71 s.", "r²SCAN+U+rVV10+SOC single point with band energies (22 atoms, 24 k-points, bands at 14 k-points): 67 s on 16 vCPUs (AMD EPYC).", "Together these used 2.4 vCPU-hours."]}}